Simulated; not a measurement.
{"formula": "KBaYSi2O7", "space_group": "P2_1/c", "property": "point defect", "of": {"defect": "Al on Si's site", "site": ["Si", "4e", 0.3265, 0.7287, 0.3786]}, "method": {"name": "DD-RSH-CAM supercell at one k-point, with the atoms held where r²SCAN left them after a search in PBEsol, and corrected for its size", "program": "VASP 6.6.1, with our DFT code for the band gap and the permittivities, and pydefect 0.10.1 for the correction", "known_error": "Four deep acceptors' levels were 0.4 to 1.2 eV deeper than measured."}, "notes": ["Charges from +1 to −1 were calculated, in a supercell of 96 atoms whose images lie 11.3 Å apart. There, at one mean-value k-point, away from Γ, VASP relaxed eleven defect structures with PBEsol, and then, with r²SCAN, the best at each charge that the defect held. A relaxation stops, often at its first step in the second functional, once it is predicted to gain under 4 meV more in the first or 8 meV in the second, and that gain is counted. One that runs out of steps may have up to 50 meV left. The size correction (after Kumagai and Oba) uses a static permittivity of 9.0 to 11.9 by axis. Of two sites it is on the one that is lowest at a charge of −1, by 0.03 eV in PBEsol. Its other charges were started only there, and on another site its levels may differ.", "This Al has no valence electron left to give once the defect's charge is −1, so at +1 the further holes are on the host's atoms. Only the nearest neighbours are listed, so longer bonds may be left out.", "The remaining notes are on the crystal's structure and ground state.", "The gap in r²SCAN is typically 20 to 30% too narrow, by our tests."], "caution": "Some of these results are doubtful; see the notes after them.", "values": {"host_band_gap_eV": 8.64, "stable_charges": [1, 0, -1], "transition_levels": [{"charges": "+1/0", "above_valence_band_eV": 2.05, "below_conduction_band_eV": 6.59}, {"charges": "0/-1", "above_valence_band_eV": 2.58, "below_conduction_band_eV": 6.05}]}, "structure": {"cell": {"a": 9.78, "b": 5.729, "c": 14.237, "beta": 117.01}, "sites": [["K", "4e", 0.0041, 0.2347, 0.1351], ["Ba", "4e", 0.4648, 0.2309, 0.328], ["Y", "4e", 0.2612, 0.2406, 0.5218], ["Si", "4e", 0.171, 0.7447, 0.1464], ["Si", "4e", 0.3265, 0.7287, 0.3786], ["O", "4e", 0.0088, 0.2404, 0.4361], ["O", "4e", 0.1777, 0.7029, 0.7638], ["O", "4e", 0.2577, 0.0013, 0.6513], ["O", "4e", 0.2639, 0.5395, 0.6271], ["O", "4e", 0.2998, 0.0347, 0.9083], ["O", "4e", 0.3239, 0.5807, 0.9612], ["O", "4e", 0.4798, 0.7431, 0.3613]], "relaxed_in": "r²SCAN", "starting_structure": "a measured one from the Crystallography Open Database"}, "ground_state": {"method": "r²SCAN", "program": "our DFT code", "energy_above_hull_meV_per_atom": 0, "magnetic_order": "none"}, "notes_on_the_results": {"notes": ["VASP then ran DD-RSH-CAM on three of the defect's structures and on the perfect cell, with the atoms held. Those are the states that were stable in r²SCAN or might become so, and the hybrid hasn't tested any other charge. The valence-band top is the perfect cell's highest level, moved by r²SCAN's step from its k-point to the true top, and the gap of 8.6 eV is DD-RSH-CAM's by our DFT code. DD-RSH-CAM's share of exact exchange falls from 100% at short range to 34% at long range, which is the inverse of the crystal's electronic permittivity, and is half way between at 0.3 Å.", "As the Fermi level rises through the gap, the defect's charge goes from +1 to 0, then −1. (+1/0) lies 2.05 eV above the valence-band top and 6.59 eV below the conduction-band bottom. (0/−1) lies 2.58 eV above the valence-band top and 6.05 eV below the conduction-band bottom.", "Counting from the valence-band top, the study from r²SCAN's energies, in HSE06's gap of 6.5 eV, has (+1/0) at 0.25 eV; (0/−1) at 1.15 eV. That puts (+1/0) 6.24 eV and (0/−1) 5.34 eV below HSE06's conduction-band bottom.", "At a charge of −1, it has 4 O at 1.73 to 1.78 Å, where Si had 4 O at 1.61 to 1.67 Å. At a charge of 0, with one unpaired electron and 82% of the atoms' spin on one O, it has 4 O at 1.72 to 1.76 Å, where Si had 4 O at 1.61 to 1.67 Å. At a charge of +1, it has 4 O at 1.67 to 1.79 Å, where Si had 4 O at 1.61 to 1.67 Å, and lies 0.3 Å off the site, and 2 O atoms have moved 0.6 to 0.8 Å off their sites, and two O have formed a bond of 1.55 Å.", "At a charge of 0, DD-RSH-CAM leaves a force of 3.0 eV/Å, net of any in the perfect cell, on an atom, so that state might gain up to some tenths of an eV by relaxing.", "In the study in r²SCAN, the last hole at a charge of +1 is bound hardly more deeply, if at all, than one that traps itself in the perfect crystal, which gains 0.70 eV with its self-interaction avoided. So it may belong or pass to the host, and that charge may not be stable. In our tests on nine oxides of Zn, Cd or main-group metals, DD-RSH-CAM's gap was always wider than the measured one, by 0.7 eV on average. So this gap may be too wide, and levels may lie nearer one edge or both than is given."]}, "run_times": {"this_property": ["Our DFT code, r²SCAN DFPT permittivity and Born charges with their ground state (48 atoms, 18 k-points, further k-points of its own for the field's response): 82 s on 16 vCPUs (Intel Xeon).", "Our DFT code, RPA@r²SCAN dielectric matrix at one q-point with its ground state (48 atoms, 2 k-points, 2,964 empty bands, 100 eV screening cutoff): 8.4 min on 16 vCPUs (Intel Xeon).", "Our DFT code, DD-RSH-CAM single point (48 atoms, 8 k-points): 3.3 min on 32 vCPUs (Intel Xeon).", "Our DFT code, r²SCAN single point (48 atoms, 18 k-points): 10 s on 16 vCPUs (AMD EPYC).", "Our DFT code, HSE06 single point (48 atoms, 8 k-points): 2.5 min on 32 vCPUs (AMD EPYC).", "Our DFT code, r²SCAN single point with band energies (48 atoms, 30 k-points, bands at 4 k-points): 16 s on 16 vCPUs (AMD EPYC).", "Our DFT code, r²SCAN DFPT Γ-point phonons, permittivity and Born charges with their ground state (48 atoms, 18 k-points, further k-points of its own for the field's response): 2.6 min on 16 vCPUs (AMD EPYC).", "pydefect, finite-size charge corrections, 13 runs: 2 to 4 s each on 4 vCPUs (Intel Xeon), summing to 37 s.", "Its runs, timed or not, include those on the perfect crystal, and the semilocal search for the defect's structures."]}}